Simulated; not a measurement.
{"formula": "Ba3EuIr2O9", "space_group": "C2/c", "property": "orbital make-up of the electronic states", "method": {"name": "r²SCAN, with Löwdin's projections of the states", "program": "our DFT code", "known_error": "In our tests on 61 crystals, our DFT code and VASP agreed within 0.05 eV on a centre and 1 point on a share nine times in ten, but another choice of orbitals often changes a share by 10 to 60% of itself, and typically moves a centre by 0.1 eV, or by 0.3 for an early metal's d and 0.7 for a metal's p."}, "notes": ["Our DFT code projects the states on free atoms' orbitals, made orthogonal by Löwdin's method, and our own script averages over energy, so counts and shares are approximate.", "A shell's centre is the mean energy of the middle 80% of its filled states, over all its element's atoms, and its marks are the means around their 10% and 90% points. Its count includes its share of the bonds, so a formally empty shell has one too.", "What a shell has below the lowest energy that is counted, as in the 2s bands of N, O and F, is left out, so its count can be short.", "Energies are from the Fermi level, and states are counted down to −12 eV, or −17 for Ba 5p. A shell may have gaps between its marks, so its centre is a mean and needn't be a level. Weight in a distant band can pull a mark far out, and the centre too.", "Densities of states are of both spins, and are converged to about 5%, except beside narrow peaks and in dips. Those at the Fermi level are averaged over about 0.1 eV, so beside a steep edge they take in its tail.", "The rest of the states lies in shells that aren't named, such as most elements' outer s, or in no orbital, as between the atoms. Most metals' empty p shells aren't projected on, so their neighbours' counts and shares take in part of that weight.", "The empty d shell of Ba is projected on for the shares, and not for the counts.", "The d shells of Ba and Eu are wide enough to take in part of the neighbours' states, so their weight in the filled states and at the Fermi level can be too high.", "These states are calculated without spin–orbit coupling, which would split Ba 5p, Eu 4f and Ir 5d.", "The remaining notes are on the crystal's structure and ground state.", "r²SCAN can make the volume of a compound of divalent Eu 5% too small. It also binds trivalent Eu too weakly, by about 0.6 eV for each Eu atom beyond its usual error, in our test against measurement.", "r²SCAN can choose the wrong magnetic order in a metal."], "caution": "The crystal's structure or ground state is in some doubt; see the notes after the results.", "values": {"filled_shells": {"Ba 5p": {"electrons_per_atom": 5.9, "centre_eV": -12.26, "lower_mark_eV": -12.5, "upper_mark_eV": -11.5}, "Eu 5d": {"electrons_per_atom": 1.3, "centre_eV": -3.63, "lower_mark_eV": -6.3, "upper_mark_eV": -1.1}, "Eu 4f": {"electrons_per_atom": 6.3, "centre_eV": -1.01, "lower_mark_eV": -2.2, "upper_mark_eV": -0.4}, "Ir 5d": {"electrons_per_atom": 6.5, "centre_eV": -4.33, "lower_mark_eV": -7.0, "upper_mark_eV": -0.4}, "O 2p": {"electrons_per_atom": 4.9, "centre_eV": -3.58, "lower_mark_eV": -6.3, "upper_mark_eV": -1.5}}, "states_at_the_fermi_level_per_eV_per_atom": 0.26, "mean_states_per_eV_per_atom_in_ranges_from_the_fermi_level": {"−1.5 to 0 eV": 0.62, "−0.3 to 0 eV": 0.6, "0 to 0.3 eV": 0.25, "0 to 1.5 eV": 0.18}, "shares_at_the_fermi_level_percent": {"Ir 5d": 43, "O 2p": 39, "Eu 4f": 12, "Ba 5d": 3, "Eu 5d": 1, "the rest": 2}, "states_at_the_fermi_level_per_eV_per_atom_of_its_element": {"Ba 5d": 0.037, "Eu 5d": 0.024, "Eu 4f": 0.46, "Ir 5d": 0.84, "O 2p": 0.17}}, "structure": {"cell": {"a": 5.927, "b": 10.255, "c": 14.679, "beta": 91.03}, "sites": [["Ba", "4e", 0, 0.0012, 0.25], ["Ba", "8f", 0.0029, 0.3337, 0.5945], ["Eu", "4a", 0, 0, 0], ["Ir", "8f", 0.0078, 0.3335, 0.1656], ["O", "4e", 0, 0.4916, 0.25], ["O", "8f", 0.0187, 0.1786, 0.0895], ["O", "8f", 0.2135, 0.4115, 0.417], ["O", "8f", 0.2359, 0.2546, 0.2558], ["O", "8f", 0.2501, 0.0892, 0.9044]], "relaxed_in": "r²SCAN", "starting_structure": "a guess, made by putting other elements into another crystal's structure, and relaxing or resizing it with learned potentials"}, "ground_state": {"method": "r²SCAN", "program": "our DFT code", "energy_above_hull_meV_per_atom": 2, "magnetic_order": "ferromagnetic"}, "notes_on_the_results": {"notes": ["Within 1.5 eV of the Fermi level the density of states, per eV and atom and averaged over about 0.1 eV, is highest (0.92) at −0.75 eV. It stays above half of that from −0.88 to −0.08 eV. Within 1.5 eV of the Fermi level it is lowest (0.000) at the upper end of that range.", "The remaining notes are on the crystal's structure and ground state.", "Its Eu has a moment of about 6 μB, which marks it as trivalent, or nearly so. The real trivalent ion has no moment in its ground state, since its orbital moment, which is left out here, cancels its spin. r²SCAN also puts its one empty majority-spin 4f level at or just above the Fermi level, which closes any real gap or makes it far too narrow.", "r²SCAN puts europium's filled 4f states too high, which often closes a gap, and then makes its magnetic order unreliable. In that functional the crystal's electrons nearly fill whole bands, so the real one may well be a semiconductor.", "Spin–orbit coupling takes the ground state's density of states at the Fermi level from 0.26 to 0.38 per eV per atom."]}, "run_times": {"this_property": ["Our DFT code, r²SCAN single point with density of states, 2 runs (30 atoms, 147 k-points, 845-point k-mesh for the density of states, spin-polarised): 18 to 24 min each on 16 vCPUs (Intel Xeon).", "Of these, the runs added for the analysis of the shells (methods run: r²SCAN) used 6.5 vCPU-hours.", "Of these, the runs added for the analysis of the Fermi level (methods run: r²SCAN) used 4.7 vCPU-hours.", "A calculation may also rest on runs that weren't added for it."]}}